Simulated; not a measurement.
{"property": "binding of a point defect to a dislocation", "host": "Si", "host_structure": "diamond-cubic", "dislocation": "Frank partial of interstitial type", "burgers_vector": "1/3⟨111⟩, 3.14 Å long", "line": "⟨110⟩", "fault_plane": "{111}", "form": "5/7 ring, with every atom fourfold (rings as seen along the line)", "defect": "interstitial Zn", "series": ["Interstitials at the Frank partial of interstitial type in Si, by defect", "Interstitial Zn at the dislocations of Si, by dislocation", "Interstitial Zn at the Frank partial of interstitial type in diamond-cubic elements, by host"], "definition": "The defect's energy in the perfect crystal less that at its best place found at the core, each over the same cell without it, so that a positive value means attraction. The defect is defined by the atoms added and removed, and may take any shape. The main value has the Fermi level at the middle of each method's own gap, and on each side the charge that HSE06 makes stable there, among those found. The cores' own bands keep their filling.", "cell": "A periodic cell of 624 atoms, 15.4 Å long along the line, has two straight dislocations of opposite sign, joined by a ribbon of extrinsic stacking fault. Each lies 19 Å from the nearest other, and the cell was strained to cancel its mean stress, except along the line. One dislocation takes the defect.", "method": "Plane-wave PAW DFT in our DFT code, at 0 K, with no vibrations or spin–orbit coupling. Every run has a cutoff of 330 eV (the middle of its fade, and below the program's default for many elements) and Gaussian smearing of 0.01 eV. r²SCAN relaxed the structures, at its own lattice. The values in HSE06 and a dielectric-dependent r²SCAN hybrid (8.5% exact exchange, which is 1/ε∞ in r²SCAN) are single points on those. Each supercell's energy follows our DFT code's search for lower electronic states, magnetic ones included. The reference is a perfect supercell of 576 atoms with the same length along the line. Forces are under 0.02 eV/Å, at the k-point (¼, ¼, ¼). Charged cells have Kumagai and Oba's correction, with r²SCAN's static permittivity (a mean of 11.7), and the two cells are aligned by the potential at the atoms farthest from the cores. A charge counts only where our own test finds its carriers bound to the defect, and not spread through the cell or along a core. A carrier that only a hybrid's own relaxation would trap is missed.", "search": "At the core the learned potential PET-MAD made 96 relaxations, from unlike hollows and other places and from random leaps. At each charge of the main search another learned potential relaxed 76 starts. In 80 more in all, the interstitial had changed places with a near atom. DFT relaxed 13 structures: the lowest of those, and at other charges its own lowest. The perfect crystal was searched likewise, with 6 in DFT.", "known_errors": "This kind of calculation missed its small check against measurements. In Si, r²SCAN binds neutral O 44% and neutral B 90% more strongly than measured, and neutral Au 53% more weakly, though measurements average over sites. A weaker check of sites, mostly against images of nitride alloys, passed with 9 of 10: in eight cases in GaN, AlN and diamond (four from one experiment) r²SCAN puts the solute on the observed side of the core, as its size alone would, and in GaN it picks the dislocation that gathers more Al, but not the one that gathers more Mg. Binding energies in other hosts, and the charge levels, are unchecked. In 15 repeats, a cell with 1.8 times the atoms changed r²SCAN's binding by 0.025 eV (3%) on average, and by up to 0.08 eV (20%) for a charged dopant in GaAs. In 5, a longer line changed it by 0.016 eV (1%) on average. In 29 random cases, two searches from different seeds, one twice as wide and neither with exchanges of atoms, gave main values within 0.05 eV in 25. For a vacancy and an interstitial in SiC they differed by 0.6 and 0.7 eV (19 and 66%). In 6 cases the energy at some charge differed by over 0.1 eV, so the other charges and the levels are less sure. On 67 bindings in 14 semiconductors, r²SCAN in VASP differed by 0.024 eV (2%) on average, and at most by 0.18 eV (43%), for Cu in InP. That leaves out five in which VASP ended in another spin state, and those in which it gave no value. In 58 tests of r²SCAN, PBEsol and RPBE on small cells, these settings gave forces within 0.5% of those at 600 eV with the default cores.", "charge": {"at_the_core": 0, "in_the_perfect_crystal": 1}, "binding_energy_eV": {"r²SCAN": 1.34, "HSE06": 1.34, "dielectric-dependent r²SCAN hybrid": 1.38}, "agreement": "All find attraction. They span 0.04 eV, or 3% of their mean size.", "by_charge": {"+2": {"r²SCAN at the core": "9 Si at 2.52–3.05 Å, 0.0 μB, and metastable, as freeing carriers to a band gains 0.29 eV", "r²SCAN in the perfect crystal": "10 Si at 2.46–2.77 Å, 0.0 μB"}, "+1": {"r²SCAN at the core": "4 Si at 2.31–2.54 Å, 1.0 μB", "r²SCAN in the perfect crystal": "10 Si at 2.46–2.76 Å, 1.0 μB", "binding_eV": {"r²SCAN": 1.07, "HSE06": 1.06}}, "0": {"r²SCAN at the core": "4 Si at 2.28–2.67 Å, 0.0 μB", "r²SCAN in the perfect crystal": "10 Si at 2.45–2.76 Å, 0.0 μB", "binding_eV": {"r²SCAN": 1.35, "HSE06": 1.51}}, "−2": {"r²SCAN at the core": "leaves electrons in a band", "r²SCAN in the perfect crystal": "not calculated"}}, "charge_levels": {"about": "Transitions between the charges that count, in eV above the perfect crystal's valence edge, so with no shallow, hydrogen-like ones. HSE06 has only the charges that r²SCAN makes stable in or near its gap, at the core or in the crystal. The core's are given only within the window in which the clean core stays neutral, as judged by the clean array's bands and by opening a bond to trap two carriers.", "r²SCAN": {"crystal's_gap": 0.77, "in_the_perfect_crystal": {"+2/+1": 0.03, "+1/0": 0.4}, "window": [0.16, 0.42], "at_the_core": "none found", "binding_eV_with_the_Fermi_level_at_the_window's_ends": [1.11, 1.35]}, "HSE06": {"crystal's_gap": 1.15, "in_the_perfect_crystal": {"+2/+1": 0.34, "+1/0": 0.74}, "window": [0.19, 0.8], "at_the_core": {"+1/0": 0.3}, "binding_eV_with_the_Fermi_level_at_the_window's_ends": [0.91, 1.51]}}, "by_place": {"about": "r²SCAN's binding at each unlike place that it relaxed, with the charge +2 there and in the perfect crystal. It leaves out 2 where the defect didn't hold that charge or the other dislocation changed, which may be lower.", "columns": ["x from the core's middle (Å)", "y", "the clean site's volume (% over the crystal's)", "nearest atoms", "binding (eV)"], "rows": [[0.2, -2.3, 0.8, "9 Si at 2.52–3.05 Å", 0.75], [-0.7, 1.6, 0.0, "6 Si at 2.38–2.67 Å", 0.68]]}, "structures_in_r²SCAN": {"about": "Of the main states. Atoms are given in Å from the guest, with z along the line, and at the core y normal to {111}. The crystal's nearest neighbours are 2.36 Å apart. An interstitial's clean site is the six nearest atoms of the clean cell. A Löwdin charge depends on its basis, and suits only a comparison of the two places.", "clean_core": {"period_ang": 3.85, "in_7.70_ang_of_line": {"rings_of_3_4_5_or_7_atoms": {"5": 4, "7": 6}, "atoms_without_their_four_usual_neighbours": {}}, "shortest_and_longest_bonds_ang": {"Si–Si": [2.26, 2.54]}, "least_and_greatest_bond_angle_deg": [86, 133]}, "at_the_core": {"ang_from_the_core's_middle": 2.1, "side": "away from the extra half-plane (stretched)", "clean_site's_Voronoi_volume_percent_over_the_crystal's": 2.4, "electron's_potential_energy_at_the_clean_site_over_the_far_atoms'_eV": -0.15, "nearest_atoms": "4 Si at 2.28–2.67 Å", "host_atoms_that_moved_over_0.3_bonds": 2, "Lowdin_charge_e": 1.15, "moment_added_to_the_cell_muB": 0.0, "atoms": ["Zn 0.00 0.00 0.00", "Si -0.91 2.07 -0.33", "Si -1.19 -1.97 0.21", "Si 1.96 -1.47 -0.92", "Si 2.42 -0.11 1.12", "Si -0.07 -2.39 -1.78", "Si 1.21 3.02 -0.44", "Si -0.05 -2.48 2.21", "Si -2.14 2.25 1.68", "Si 2.31 2.24 1.45", "Si 2.48 -0.10 -2.71", "Si 1.96 -1.43 2.98", "Si -2.17 2.29 -2.27", "Si -0.96 1.34 3.56", "Si 2.32 2.23 -2.37", "Si -3.47 -2.11 -0.06", "Si -1.10 -1.20 -3.73"]}, "in_the_perfect_crystal": {"nearest_atoms": "10 Si at 2.46–2.76 Å", "host_atoms_that_moved_over_0.3_bonds": 0, "Lowdin_charge_e": 1.24, "moment_added_to_the_cell_muB": 1.0, "guest's_Hirshfeld_moment_muB": 0.15, "charge_correction_eV": 0.07, "atoms": ["Zn 0.00 0.00 0.00", "Si 1.16 -0.82 -2.01", "Si 1.16 -0.82 2.01", "Si -2.32 -0.82 0.00", "Si 0.00 2.46 0.00", "Si -1.13 -1.59 -1.95", "Si 1.13 1.60 -1.95", "Si 2.25 -1.59 0.00", "Si -1.13 -1.59 1.95", "Si 1.13 1.60 1.95", "Si -2.26 1.60 0.00"]}}, "run_times": ["r²SCAN relaxation of the host alone in the dipole's cell, with a search for lower electronic states, in our DFT code (624 atoms): 403 s on 32 vCPUs (AMD EPYC).", "a search of a defect's sites and shapes, with the learned potential PET-MAD, 2 runs (576 to 624 atoms): 357 to 633 s each on 16 vCPUs (AMD EPYC).", "r²SCAN relaxation of the defect in the dipole's cell, with a search for lower electronic states, in our DFT code, 13 runs (625 atoms): 420 to 3,909 s each on 32 vCPUs (AMD EPYC, Intel Xeon).", "relaxations with a learned potential, and not DFT, 13 runs (577 to 625 atoms): 4 to 18 s each on one shared H100.", "r²SCAN relaxation of the host after the guest has left, in the dipole's cell, with a search for lower electronic states, in our DFT code, 2 runs (624 atoms): 491 to 604 s each on 32 vCPUs (AMD EPYC).", "HSE06 single point of the defect in the dipole's cell, with a search for lower electronic states, in our DFT code, 3 runs (625 atoms): 51 to 59 s each on one H100.", "HSE06 single point of the host alone in the dipole's cell, with a search for lower electronic states, in our DFT code (624 atoms): 51 s on one H200.", "r²SCAN relaxation of carriers that the clean core traps, in the dipole's cell, with a search for lower electronic states, in our DFT code, 2 runs (624 atoms): 420 to 443 s each on 32 vCPUs (AMD EPYC).", "dielectric-dependent r²SCAN hybrid single point of the defect in the dipole's cell, with a search for lower electronic states, in our DFT code (625 atoms): 70 s on one H100.", "dielectric-dependent r²SCAN hybrid single point of the host alone in the dipole's cell, with a search for lower electronic states, in our DFT code (624 atoms): 70 s on one H100.", "r²SCAN relaxation of the host alone in the perfect supercell, with a search for lower electronic states, in our DFT code (576 atoms): 321 s on 32 vCPUs (AMD EPYC).", "r²SCAN relaxation of the defect in the perfect supercell, with a search for lower electronic states, in our DFT code, 6 runs (577 atoms): 332 to 1,113 s each on 32 vCPUs (AMD EPYC, Intel Xeon).", "HSE06 single point of the defect in the perfect supercell, with a search for lower electronic states, in our DFT code, 3 runs (577 atoms): 46 to 49 s each on one H100.", "HSE06 single point of the host alone in the perfect supercell, with a search for lower electronic states, in our DFT code (576 atoms): 47 s on one H100.", "dielectric-dependent r²SCAN hybrid single point of the defect in the perfect supercell, with a search for lower electronic states, in our DFT code (577 atoms): 61 s on one H100.", "dielectric-dependent r²SCAN hybrid single point of the host alone in the perfect supercell, with a search for lower electronic states, in our DFT code (576 atoms): 56 s on one H200."]}